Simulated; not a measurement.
{"step": "Ni(CH2CHCH2)(Cp)* → Ni(CH2CHCH)(Cp)* + H*", "abbreviations": {"Cp": "cyclopentadienyl, C5H5"}, "face": "NiAl(100)", "about": "Part of a network of reactions for the thermal atomic layer deposition of NiAl on itself. The slab was cut from the crystal at rev-vdW-DF2's lattice (a = 2.881 Å), and is 8.6 Å thick, with its lowest 57% of atoms held and Al outermost. In rev-vdW-DF2 its surface energy is 26% above that of the lowest face that was tried, (110), at chemical potentials midway between those of the film's equilibria with its two neighbouring solids. In rev-vdW-DF2's tests of this slab with Cl, CO and an adatom, a finer k-mesh than the energies' moved an energy of adsorption by up to 0.02 eV (1.4%), a wider cell (where the site was the same) by 0.007 eV (0.4%), and more held layers by 0.03 eV (1.9%), where the percentages are of those energies' mean size.", "method": "Plane-wave PAW DFT in our DFT code. rev-vdW-DF2 made the structures and vibrations, from starts that learned potentials proposed, and r²SCAN+rVV10, optB88-vdW and RPBE are single points on those structures. optB88-vdW is close kin to rev-vdW-DF2, so their agreement shows little, and RPBE has no dispersion, so it binds large fragments too weakly. A star marks what is adsorbed. Each fragment is alone in its cell on a clean face, where a film that grows is crowded and rough. Energies are electronic, with no zero-point energy unless they say so. The slab is Al48Ni36, with its lowest 48 atoms held, in a cell of 1.00 nm² by 25 Å, with a dipole correction. Its k-mesh is 2×2 shifted for structures and 3×3 shifted for energies, which are extrapolated from a Gaussian smearing of 0.2 eV. Each energy had a search for lower electronic states. rev-vdW-DF2's also tested for a magnet, and the other methods have spin only where it found one. Wavenumbers are with the slab held still, so by the reduced mass the stretch of a bond to one of its atoms is too low, by up to about half where that atom is much the lighter. Reactants and products are each at their lowest found, and apart, from runs that aren't among those timed here. For a metal complex that any cycle doses, a whole silane, H2, O2, O3 and N2O, that is only among the forms in which it lands from the gas. Free molecules and solids were relaxed in rev-vdW-DF2 too, in cells and meshes of their own, and each method has one cutoff for them and the slab. Atoms count as bonded within 1.22 times the sum of their covalent radii plus 0.1 Å, and hollows of different stacking aren't told apart.", "search": "The learned potential PET-MAD began 18 scans and 40 guesses with the bonds half made, and refined the lowest, which it also tried at 24 other places. Another learned potential climbed from 32 copies of the lowest tops. DFT tried 3 of the lowest paths, and a lower one may exist. Moves between sites and conformers are taken to be faster than the step. One calculator jumped between all these structures, which is the likely cause of any warning on its trajectory's energy.", "known_errors": ["Against 15 barriers of small molecules on Ru, Rh, Ir and NiAl, derived from measurements (three are those of functionals that match molecular beams, one of them RPBE), the mean absolute error was 0.41 eV (46% of the mean size) in rev-vdW-DF2, 0.50 (55%) in r²SCAN+rVV10, 0.35 (39%) in optB88-vdW and 0.16 (18%) in RPBE. On average rev-vdW-DF2 put the 7 from the gas 0.56 eV (77%) too low, the 5 splittings on the surface 0.29 eV (31%) too low and the 3 recombinations 0.28 eV (22%) too high. In rev-vdW-DF2, 29 differences between them of over 0.2 eV (0.87 on average) were 58% off, and 86% had the right sign. So rev-vdW-DF2 missed our pass mark (0.2 eV and 25%, with differences under 50% off and 85% right in sign). RPBE met it. Trends between faces are barely tested. No measured case had a halogen, a precursor or a large ligand, or was on Mo or a silicide.", "In all 26 whole reactions that were checked against tabulated enthalpies (of metal halides, carbonyls and RuO₄), all four methods put the way from the gaseous precursor to the film too far uphill, by a mean 1.6 to 1.9 eV a molecule (47% to 57% of the mean size). Their spread doesn't show this error, and how it's shared among the steps is unknown.", "A random 162 steps were searched again on PET-MAD alone, about three times as hard and from another seed. In rev-vdW-DF2 its top was over 0.1 eV lower (about 14% of a typical barrier) in 24, and that much higher in 11. Only 10 of the lower ones were converged saddles that lead to the products, and those were at most 0.5 eV lower.", "As a test of the program alone, VASP made r²SCAN+rVV10 single points on the same structures for 1099 steps of smaller fragments without spin. Its barriers differed from our DFT code's by a mean 0.004 eV (0.6% of their mean size), and by at most 0.03."], "outcome": "The top is a saddle that was converged on DFT's forces, with a negative curvature along its mode. DFT relaxations from its two sides gave the structures before and after it. Those could stop at 0.05 eV/Å, so either may be a shelf and no true minimum.", "top_above_the_reactants_eV": {"rev-vdW-DF2": 0.78, "r²SCAN+rVV10": 0.88, "optB88-vdW": 0.75, "RPBE": 0.68, "range": "0.20 eV, 26% of their mean size (0.13 eV without RPBE)"}, "top_above_the_free_molecule_eV": {"rev-vdW-DF2": -2.91, "r²SCAN+rVV10": -3.0, "optB88-vdW": -3.03, "RPBE": -1.23, "range": "1.80 eV, 71% of their mean size (0.12 eV without RPBE)", "signs": "agree"}, "reaction_energy_eV": {"rev-vdW-DF2": -0.39, "r²SCAN+rVV10": -0.42, "optB88-vdW": -0.43, "RPBE": -0.36, "range": "0.07 eV, 18% of their mean size (0.04 eV without RPBE)", "signs": "agree"}, "rates": {"about": "By transition-state theory, at kT/h over the highest in free energy of the top and the two sides, with no tunnelling, diffusion or count of equivalent paths. Where two fragments meet, a constant is per site, and is to be multiplied by both coverages. The adsorbate's atoms vibrate harmonically on a rigid slab, with imaginary modes and those under 50 cm⁻¹ raised to that, which understates the entropy of what is loosely bound.", "°C": [200, 300, 400], "forward": {"rev-vdW-DF2_zero_point_change_to_the_top_eV": -0.07, "rev-vdW-DF2_prefactor_over_the_top_at_300_°C_per_s": "4.3e+12", "log10_rate_constant_per_s": {"rev-vdW-DF2": [5.1, 6.4, 7.3], "r²SCAN+rVV10": [4.0, 5.5, 6.6], "optB88-vdW": [5.4, 6.7, 7.5], "RPBE": [6.1, 7.2, 8.0], "range": [2.1, 1.7, 1.4], "range_without_RPBE": [1.4, 1.2, 0.9]}}, "backward": {"rev-vdW-DF2_zero_point_change_to_the_top_eV": -0.01, "rev-vdW-DF2_prefactor_over_the_top_at_300_°C_per_s": "1.4e+13", "log10_rate_constant_per_s": {"rev-vdW-DF2": [0.8, 3.0, 4.5], "r²SCAN+rVV10": [-0.7, 1.8, 3.5], "optB88-vdW": [0.6, 2.8, 4.4], "RPBE": [2.1, 4.1, 5.4], "range": [2.8, 2.3, 1.9], "range_without_RPBE": [1.5, 1.2, 1.0]}}, "from_the_gas": {"about": "Of an ideal gas that is trapped at every collision, and then either leaves or takes this step, on 15 sites a nm².", "collisions_per_site_and_s_at_10_Pa": [6300.0, 5700.0, 5300.0], "log10_chance_per_collision": {"rev-vdW-DF2": [0.0, 0.0, 0.0], "r²SCAN+rVV10": [0.0, 0.0, 0.0], "optB88-vdW": [0.0, 0.0, 0.0], "RPBE": [0.0, 0.0, 0.0], "range": [0.0, 0.0, 0.0], "range_without_RPBE": [0.0, 0.0, 0.0]}}}, "in_rev-vdW-DF2": {"apart": {"Ni(CH2CHCH2)(Cp)*": "Ni to 4 Al and 1 Ni; C to 1 Al (×6)", "Ni(CH2CHCH)(Cp)*": "Ni to 4 Al and 1 Ni; C to 1 Al (×6)", "H*": "H to 1 Al"}, "along_the_path": {"before": {"eV_against_the_top_on_the_structures_mesh": -0.03, "parting_C2–H4_Å": 1.2, "bonded": "Ni to 2 Al; C to 1 Al (×4)"}, "top": {"eV_against_the_top_on_the_structures_mesh": 0.0, "parting_C2–H4_Å": 1.42, "bonded": "Ni to 2 Al; C to 1 Al (×4)"}, "after": {"eV_against_the_top_on_the_structures_mesh": -0.59, "parting_C2–H4_Å": 2.56, "bonded": "Ni to 2 Al; C to 1 Al (×5); H to 1 Al"}}, "at_the_top": {"bonds_to_the_slab_Å": {"Ni1–Al(s)": [2.34, 2.34], "C2–Al(s)": [2.04], "C7–Al(s)": [2.01], "C16–Al(s)": [2.12], "C18–Al(s)": [2.03]}, "own_bonds_Å": {"Ni1–C2": 2.15, "Ni1–H4": 1.57, "Ni1–C5": 2.08, "C2–C5": 1.45, "C5–C7": 1.49, "Ni1–C10": 2.05, "Ni1–C12": 2.06, "C10–C12": 1.46, "C12–C14": 1.4, "C14–C16": 1.45, "C10–C18": 1.53, "C16–C18": 1.55}, "bader_charge_e": -3.33, "bader_charges_e": {"Ni1": -0.42, "C2": -0.7, "C5": -0.1, "C7": -0.61, "C10": -0.16, "C12": -0.11, "C14": -0.04, "C16": -0.52, "C18": -0.58}, "work_function_eV": {"clean": 4.22, "with_it": 3.84}, "largest_move_of_a_slab_atom_Å": 0.16, "wavenumbers_cm-1": "634i 68 91 131 141 152 177 210 227 252 309 345 381 384 464 487 540 548 562 624 645 703 737 772 781 792 866 870 890 905 947 967 1005 1013 1018 1058 1060 1090 1134 1149 1195 1203 1250 1328 1332 1365 1408 1686 2757 2862 2914 2919 2930 2944 3047 3071 3089", "structure_Å": "Ni1 0.00 0.00 1.78; C2 -2.12 0.25 2.07; H3 -2.61 -0.41 2.80; H4 -1.32 -0.85 1.67; C5 -1.34 1.32 2.66; H6 -1.16 1.24 3.75; C7 -1.34 2.71 2.11; H8 -0.53 3.31 2.58; H9 -2.29 3.23 2.36; C10 1.88 0.03 2.59; H11 2.17 1.01 2.99; C12 1.01 -0.85 3.36; H13 0.36 -0.57 4.19; C14 1.26 -2.17 2.98; H15 0.70 -3.03 3.35; C16 2.39 -2.28 2.07; H17 3.11 -3.07 2.34; C18 2.98 -0.85 2.00; H19 3.86 -0.78 2.66; Al(s) -0.35 -1.35 -0.10; Al(s) 1.18 1.04 0.04; Al(s) -2.83 0.32 0.15; Al(s) -1.18 2.75 0.11; Al(s) 2.00 -2.92 0.10; Al(s) 3.62 -0.50 0.10"}}, "run_times": ["a search for a fragment's poses with the learned potential PET-MAD (103 atoms): 1,336 s on 16 vCPUs (AMD EPYC).", "a search for a step's saddles with the learned potential PET-MAD (103 atoms): 1,383 s on 16 vCPUs (AMD EPYC).", "rev-vdW-DF2 search for a saddle and its ends in our DFT code, with the learned potential PET-MAD choosing the steps (103 atoms): 789 s on 16 vCPUs (AMD EPYC).", "rev-vdW-DF2 relaxation of a slab in our DFT code (84 atoms): 53 s on 16 vCPUs (Intel Xeon).", "rev-vdW-DF2 single point on a slab in our DFT code, with a search for lower electronic states, 3 runs (84 to 103 atoms): 25 to 516 s each on 16 vCPUs (AMD EPYC, Intel Xeon).", "r²SCAN+rVV10 single point on a slab in our DFT code, with a search for lower electronic states, 2 runs (84 to 103 atoms): 165 to 214 s each on 16 vCPUs (AMD EPYC, Intel Xeon).", "optB88-vdW single point on a slab in our DFT code, with a search for lower electronic states, 2 runs (84 to 103 atoms): 37 to 65 s each on 16 vCPUs (AMD EPYC).", "RPBE single point on a slab in our DFT code, with a search for lower electronic states, 2 runs (84 to 103 atoms): 40 to 58 s each on 16 vCPUs (Intel Xeon).", "searches for saddles and their ends with a learned potential, and not DFT (103 atoms): 7 s on one shared H100.", "rev-vdW-DF2 force constants of an adsorbate by finite differences in our DFT code, 4 runs (103 atoms): 375 to 987 s each on 16 vCPUs (AMD EPYC, Intel Xeon)."]}